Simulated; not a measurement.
{"material": "amorphous Ge₂₈Si₁₇Te₂₉Se₂₆", "nominal_atomic_percent": {"Ge": 28.0, "Se": 26.0, "Si": 17.0, "Te": 29.0}, "how_its_cells_were_made": "A learned potential (a NEP) cooled 6 melts of about 100 atoms (starting temperature 1200 K) at 0.7 K/ps, under 0.3 GPa, and another, PET-MAD, annealed them. VASP, in r²SCAN+rVV10 without spin, then relaxed each glass's atoms and volume at 0 K. The melts were cooled under a load, which was chosen to bring six trial glasses near their measured densities. So fast a quench leaves more disorder than a real glass has, and the composition may really crystallise or unmix.", "cell": "Number 4 of 6. One cell's values scatter about the glass's.", "atoms_in_the_cell": {"Ge": 28, "Se": 26, "Si": 17, "Te": 29}, "structure": {"method": "A learned potential's quench, last relaxed in r²SCAN+rVV10 by our DFT code.", "cubic_cell_side_angstrom": 14.411, "positions_angstrom": {"Ge": [[8.52, 4.53, 6.77], [1.12, 11.57, 10.34], [8.41, 1.21, 11.25], [7.6, 1.1, 6.86], [12.76, 6.62, 4.16], [3.71, 8.96, 11.31], [6.6, 12.55, 4.88], [8.22, 13.29, 10.35], [11.21, 8.03, 2.68], [5.6, 3.68, 8.1], [7.61, 9.06, 4.62], [8.54, 13.26, 7.9], [13.66, 10.42, 9.12], [10.05, 11.27, 7.66], [9.04, 3.31, 9.95], [0.99, 7.24, 9.4], [9.8, 9.7, 5.69], [1.2, 14.14, 10.26], [6.03, 9.95, 11.55], [1.8, 3.97, 12.53], [4.34, 12.9, 8.78], [3.24, 7.73, 13.61], [0.59, 0.12, 5.14], [3.11, 12.67, 3.07], [12.17, 8.21, 0.16], [9.89, 10.21, 9.91], [13.94, 11.12, 5.44], [3.68, 9.25, 5.54]], "Se": [[9.95, 7.76, 13.32], [9.82, 11.99, 11.51], [0.75, 11.82, 1.61], [7.62, 5.08, 8.99], [11.99, 10.76, 0.05], [4.23, 10.05, 3.17], [10.54, 7.65, 6.71], [6.56, 1.35, 12.75], [6.27, 1.41, 8.92], [8.71, 12.66, 0.62], [7.55, 4.97, 12.83], [1.62, 0.71, 2.98], [0.13, 3.97, 5.27], [13.69, 5.57, 8.75], [13.67, 1.86, 8.26], [1.61, 12.61, 6.08], [13.22, 0.54, 0.38], [3.52, 4.19, 3.83], [14.24, 2.95, 11.62], [0.99, 10.26, 12.47], [11.09, 10.24, 3.77], [9.88, 1.56, 2.25], [13.68, 5.72, 1.97], [13.23, 13.85, 11.09], [10.7, 4.52, 0.5], [1.7, 8.64, 0.96]], "Si": [[2.53, 3.67, 9.05], [6.79, 11.51, 1.12], [0.66, 2.14, 6.47], [7.46, 3.0, 14.01], [6.15, 0.51, 2.2], [2.86, 5.05, 1.78], [8.43, 14.22, 2.26], [6.4, 10.73, 3.34], [14.19, 13.65, 13.12], [14.28, 13.89, 2.08], [9.81, 5.53, 13.05], [2.15, 5.12, 5.48], [14.03, 11.46, 13.87], [9.66, 2.51, 0.16], [9.69, 6.05, 5.31], [0.19, 3.62, 9.47], [1.27, 6.72, 2.09]], "Te": [[10.92, 4.84, 10.88], [4.8, 6.14, 0.7], [6.7, 9.47, 14.14], [12.71, 13.9, 4.06], [9.04, 13.4, 4.57], [5.0, 0.18, 4.48], [8.61, 7.09, 3.17], [2.18, 14.23, 12.79], [1.9, 3.04, 0.53], [4.81, 6.72, 10.58], [7.73, 8.75, 9.92], [14.37, 8.91, 7.14], [5.91, 2.96, 1.61], [10.55, 1.05, 12.75], [12.08, 9.03, 10.63], [6.55, 3.58, 5.49], [3.17, 6.01, 8.05], [9.98, 2.4, 7.61], [12.48, 12.29, 7.58], [3.03, 1.95, 7.28], [1.15, 6.44, 12.43], [5.77, 12.62, 11.19], [6.44, 11.66, 7.34], [4.85, 13.22, 0.77], [3.12, 10.48, 8.87], [5.89, 7.76, 6.02], [3.84, 3.08, 11.07], [11.22, 4.39, 4.39], [1.6, 7.47, 4.53]]}}, "density": {"method": "The volume that VASP's r²SCAN+rVV10 gave after the learned potential's quench.", "known_error": "It was about 4% under the measured density in 32 chalcogenide glasses and films.", "g_per_cm3": 4.59}, "thermal_conductivity": {"method": "Calculated by the harmonic theory of Allen and Feldman, in r²SCAN+rVV10 without spin, by our plane-wave PAW DFT code. That relaxed the cell's atoms again at its volume, to 0.003 eV/Å, and found its force constants by perturbation theory, at 300 eV and Γ. They were interpolated to 4×4×4 wavevectors. The long-ranged forces of the Born charges are left out in this cell, where the filled and empty levels at that k-point, which may be a defect's, lie within 0.5 eV, and the levels there are smeared by 0.05 eV. A mode's diffusivity sums its couplings to the others by the heat flux, and we gave that sum's delta function a Gaussian's standard deviation of 0.4 meV, which is four spacings of the lower half of the modes. The modes have Bose–Einstein statistics, and the structure is frozen at every temperature. Anharmonicity, the long free paths of sound waves, any electrons' heat and a film's interfaces are left out.", "known_error": "It usually reads low, and it failed its check on changes. For about 35 chalcogenide glasses and films at room temperature, it gave a median of about 0.75 of the measured value, and 0.6 to 1.15 for eight in ten. Most bulk selenides read about 0.7, as did Ge₂Sb₂Te₅, the best-measured film, while one laboratory's films and two Te-rich glasses mostly read high. It followed the changes among bulk Ge–Ga–Se glasses, but among like tellurides it did worse than assuming none. Other temperatures are unchecked, and many such glasses soften or crystallise below 600 K.", "at_300_k_w_per_m_k": 0.144, "along_x_y_and_z_at_300_k_w_per_m_k": [0.122, 0.146, 0.163], "by_temperature_w_per_m_k": {"100 K": 0.132, "150 K": 0.139, "200 K": 0.142, "250 K": 0.143, "300 K": 0.144, "400 K": 0.145, "500 K": 0.145, "600 K": 0.145}}, "run_times": ["r²SCAN+rVV10 relaxation, perturbation theory and Allen–Feldman sums in our DFT code (100 atoms): 778 s on 16 vCPUs (AMD EPYC)."]}